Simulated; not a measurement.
{"what": "Decomposition of Mo(CH2CHCH2)4 in the gas", "formula": "MoC12H20", "abbreviations": {"CH2CHCH2": "allyl"}, "about": "The first step by which one uncharged molecule falls into two, in the gas, which competes with atomic layer deposition. Routes of several steps, chains of radicals, reactions between molecules and those on surfaces weren't searched, and any of them can be far faster. The molecule is a precursor, a co-reactant or a possible by-product of a cycle that deposits a conductor, and may never have been made. Formulas show which atoms are joined, and no multiple bonds.", "method": {"program": "The DFT code, in Gaussian basis sets, with all electrons and scalar relativity (X2C), but for the values that are marked as in plane waves.", "search": "The learned potential OrbMol-v2 searched each species' shapes, conformers and spins. It also ranked the breaking of every bond outside a ring, and the usual eliminations, in which an atom or group moves through a ring of up to six to another that then leaves. It sought the saddles of up to six with low products. DFT followed the loss of each ligand from a metal, and what the potential found likeliest of the rest. Retro-ene steps, those that break two bonds of a ring, and most within one alkyl group weren't searched.", "structures": "The lowest few forms of each low spin, and the saddles, were relaxed in PBE0-D3(BJ), which also gave the harmonic vibrations. That used x2c-TZVPPall on C and H, and the energies' basis on other atoms.", "energies": "Single points on those structures, each with a search for lower electronic states, in x2c-TZVPPall (quadruple zeta from K on) with added diffuse functions, and with no counterpoise correction. Open shells are unrestricted, and so is a singlet where that lowers it. Each species has the spin that is lowest in ωB97M-V, which is the main method, and a saddle has the molecule's. ωB97M(2) is a double hybrid, which can fail badly for a partly filled d shell.", "CCSD(T)": "On restricted Hartree–Fock orbitals, in x2c-TZVPPall, plus MP2's change on going to x2c-QZVPPall with added diffuse functions. Hf to Hg instead have cc-pwCVTZ-PP and cc-pwCVQZ-PP, with core potentials. The valence is correlated, with any shells just under it. It isn't extrapolated to a complete basis.", "plane_waves": "Four functionals that are used on metals' surfaces are shown for comparison, and enter no rate. They are PAW single points on the same structures and spins, with 10 Å or more between periodic images, and cutoffs centred on 510 or 570 eV. RPBE has no dispersion, and optB88-vdW is close kin to rev-vdW-DF2, so their agreement shows little.", "thermal_terms": "An ideal gas of rigid rotors with unscaled harmonic vibrations, in one conformer. The entropy of modes under about 100 cm⁻¹ is damped by Grimme's formula. All the methods share these terms, and the spin–orbit shift.", "charges_and_bond_orders": "Intrinsic charges come from the DFT code's own form of intrinsic atomic orbitals, and bond orders are Wiberg–Mayer indices in similar orbitals.", "rates": "A channel with a saddle has transition-state theory's rate, with no tunnelling. One without is a rough ceiling, as no path was calculated: the equilibrium constant, times the rate at which its products would rejoin at every collision of hard spheres 5 Å across. That ceiling and kT/h cap every channel. A barrier to rejoining, a change of spin or the need to line up can make the real rate lower by powers of ten. Each is then slowed to 100 Pa of N2 by Lindemann and Hinshelwood's formula, with strong collisions and harmonic states. They're forward rates alone, and an error of 10 kJ/mol changes one 8-fold at 300 °C. The shared entropies' error can be tenfold too, and isn't in the spread."}, "check_against_measurements": "On 30 measured transition metals' bond enthalpies (nearly all to F, Cl or methyl, and none of them to Zr or Hf), ωB97M-V is off by a mean of 18 kJ/mol (4.8%), and passes the marks that were set beforehand. A check on 9 measured activation energies (of β-hydride elimination from alkyls of B, Al and Ga, and of the decay of SiH4, Si2H6 and GeH4) missed its marks, as only 5 gave a saddle in PBE0. With ωB97M-V added for such saddles, 9 of the same cases give one, and ωB97M-V is off by a mean of 10 kJ/mol (6.3%), and most on Si2H6, whose saddle lies under its products. Its changes between like molecules are 83% off, and too few are clear for a verdict. Those had too few cases like this molecule's fastest channel to check it. Against 5 measured rates of silanes' and aluminium alkyls' eliminations at high pressure, the rates were off by a mean factor of 18.1 in ωB97M-V, 19.8 in PBE0-D3(BJ) and 86.0 in r²SCAN-D4. As free-energy barriers, in ωB97M-V, 8 differences between them of over 0.2 eV (0.68 on average) were 29% off, and 100% had the right sign. So ωB97M-V missed our pass mark (tenfold, with differences under 50% off and 85% right in sign). No transition metal's rate was checked, nor the slowing at low pressure.", "searched": {"starts_of_the_molecule": 42, "channels_ranked_by_the_learned_potential": 7, "saddles_sought": 4, "saddles_that_it_found": 3}, "doubts": ["Some of these results are doubtful; see the notes after them."], "channels": [{"reaction": "Mo(CH2CHCH2)4 → Mo(CH2CHCH2)3 + CH2CHCH2", "how": "a ligand leaves the metal", "products_less_the_molecule": {"enthalpy_at_298_K_kJ_per_mol": {"ωB97M-V": 197.2, "PBE0-D3(BJ)": 185.6, "r²SCAN-D4": 173.0, "ωB97M(2)": 241.1, "CCSD(T)": 229.1}, "agreement": "They agree on its sign, and span 68 kJ/mol, or 35% of ωB97M-V's.", "the_same_in_plane_waves": {"rev-vdW-DF2": 207.1, "r²SCAN+rVV10": 179.1, "optB88-vdW": 202.6, "RPBE": 110.7}, "spin–orbit_shift_within_those_kJ_per_mol (self-consistent two-component PBE0's)": -0.1, "PBE0-D3(BJ)_entropy_at_298_K_and_1_bar_J_per_mol_K": 240}, "ceiling_on_the_forward_rate_at_300_°C": {"log10_per_s_in_100_Pa_of_N2": {"ωB97M-V": 4.2, "PBE0-D3(BJ)": 5.1, "r²SCAN-D4": 5.7, "ωB97M(2)": 0.2, "CCSD(T)": 1.3}, "in_ωB97M-V": {"at_high_pressure": {"log10_per_s": 4.2, "Arrhenius_energy_kJ_per_mol": 192, "log10_of_the_prefactor_per_s": 21.7}, "log10_of_the_share_of_10_Pa_of_this_reactant_that_this_step_alone_would_split_at_equilibrium": -0.8}}}, {"reaction": "Mo(CH2CHCH2)4 → Mo(CH2CHCH2)2 + CH2CHCH2CH2CHCH2", "how": "C and C join and leave the same Mo", "products_less_the_molecule": {"enthalpy_at_298_K_kJ_per_mol": {"ωB97M-V": 214.8, "PBE0-D3(BJ)": 202.3, "r²SCAN-D4": 215.8, "ωB97M(2)": 271.3, "CCSD(T)": 252.6}, "agreement": "They agree on its sign, and span 69 kJ/mol, or 32% of ωB97M-V's.", "the_same_in_plane_waves": {"rev-vdW-DF2": 240.5, "r²SCAN+rVV10": 226.3, "optB88-vdW": 236.8, "RPBE": 107.6}, "spin–orbit_shift_within_those_kJ_per_mol (self-consistent two-component PBE0's)": -0.3, "PBE0-D3(BJ)_entropy_at_298_K_and_1_bar_J_per_mol_K": 266}, "spin": "Reaching the products' lowest spins needs a change of spin, whose crossing wasn't calculated.", "saddle": {"notes": "It's the lowest of 32 tries with the learned potential, refined in PBE0-D3(BJ). Only the potential's own saddle, which lies close by, was followed downhill to both sides. In ωB97M-V's enthalpy it lies below the separate products.", "over_the_molecule": {"enthalpy_at_298_K_kJ_per_mol": {"ωB97M-V": 135.3, "PBE0-D3(BJ)": 123.4, "r²SCAN-D4": 128.0, "ωB97M(2)": 135.8, "CCSD(T)": 134.7}, "agreement": "They agree on its sign, and span 12 kJ/mol, or 9% of ωB97M-V's.", "the_same_in_plane_waves": {"rev-vdW-DF2": 121.0, "r²SCAN+rVV10": 127.6, "optB88-vdW": 125.5, "RPBE": 117.7}, "PBE0-D3(BJ)_entropy_at_298_K_and_1_bar_J_per_mol_K": 7}, "in_PBE0-D3(BJ)": {"imaginary_wavenumber_cm⁻¹": 338, "breaking": [{"bond": "Mo–C", "length_Å": 2.421, "PBE0_order": 0.28}, {"bond": "Mo–C", "length_Å": 2.465, "PBE0_order": 0.23}], "forming": [{"bond": "C–C", "length_Å": 1.956, "PBE0_order": 0.59}], "atoms_Å": "Mo 0.000 0.000 0.000; C -0.726 -0.620 -2.134; H -0.343 0.072 -2.870; H -0.594 -1.664 -2.403; C -1.850 -0.293 -1.356; H -2.510 -1.084 -1.017; C -2.030 0.970 -0.793; H -1.724 1.869 -1.303; H -2.862 1.098 -0.110; C 1.159 0.475 1.866; H 2.134 0.938 1.782; H 1.140 -0.304 2.630; C -0.017 1.273 1.710; H -0.057 2.338 1.522; C -1.205 0.537 2.083; H -1.210 0.160 3.101; H -2.159 0.975 1.819; C 2.050 -0.227 -1.110; H 2.863 -0.702 -0.579; H 1.817 -0.652 -2.075; C 1.796 1.120 -0.818; H 2.372 1.566 -0.020; C 0.675 1.825 -1.274; H 0.297 1.703 -2.278; H 0.515 2.812 -0.855; C 0.705 -2.191 0.309; H 1.097 -2.730 -0.543; H 1.355 -2.123 1.170; C -0.672 -2.051 0.431; H -1.339 -2.511 -0.285; C -1.212 -1.358 1.596; H -0.702 -1.651 2.507; H -2.290 -1.452 1.688"}}, "forward_rate_at_300_°C": {"log10_per_s_in_100_Pa_of_N2": {"ωB97M-V": 1.0, "PBE0-D3(BJ)": 2.0, "r²SCAN-D4": 1.6, "ωB97M(2)": -1.6, "CCSD(T)": 0.1}, "in_ωB97M-V": {"at_high_pressure": {"log10_per_s": 1.0, "Arrhenius_energy_kJ_per_mol": 137, "log10_of_the_prefactor_per_s": 13.4}, "log10_of_the_share_of_10_Pa_of_this_reactant_that_this_step_alone_would_split_at_equilibrium": -1.1}}}, {"reaction": "Mo(CH2CHCH2)4 → Mo(CH2CHCH2)2(CH2CHCH) + CH3CHCH2", "how": "H moves from C to C through a ring of 4 atoms, and the bond between that C and Mo breaks", "products_less_the_molecule": {"enthalpy_at_298_K_kJ_per_mol": {"ωB97M-V": 158.7, "PBE0-D3(BJ)": 153.7, "r²SCAN-D4": 145.0, "ωB97M(2)": 173.0, "CCSD(T)": 163.6}, "agreement": "They agree on its sign, and span 28 kJ/mol, or 18% of ωB97M-V's.", "the_same_in_plane_waves": {"rev-vdW-DF2": 144.3, "r²SCAN+rVV10": 152.1, "optB88-vdW": 143.5, "RPBE": 54.6}, "spin–orbit_shift_within_those_kJ_per_mol (self-consistent two-component PBE0's)": -0.1, "PBE0-D3(BJ)_entropy_at_298_K_and_1_bar_J_per_mol_K": 240}, "saddle": {"notes": "It's the lowest of 32 tries with the learned potential, refined in PBE0-D3(BJ). Only the potential's own saddle, which lies close by, was followed downhill to both sides.", "over_the_molecule": {"enthalpy_at_298_K_kJ_per_mol": {"ωB97M-V": 231.0, "PBE0-D3(BJ)": 223.4, "r²SCAN-D4": 220.5, "ωB97M(2)": 235.8, "CCSD(T)": 233.5}, "agreement": "They agree on its sign, and span 15 kJ/mol, or 7% of ωB97M-V's.", "the_same_in_plane_waves": {"rev-vdW-DF2": 214.8, "r²SCAN+rVV10": 220.4, "optB88-vdW": 218.1, "RPBE": 213.4}, "PBE0-D3(BJ)_entropy_at_298_K_and_1_bar_J_per_mol_K": 15}, "in_PBE0-D3(BJ)": {"imaginary_wavenumber_cm⁻¹": 533, "breaking": [{"bond": "C–H", "length_Å": 1.806, "PBE0_order": 0.18}, {"bond": "Mo–C", "length_Å": 2.445, "PBE0_order": 0.22}], "forming": [{"bond": "C–H", "length_Å": 1.227, "PBE0_order": 0.59}], "atoms_Å": "Mo 0.000 0.000 0.000; C -0.658 -0.630 -2.121; H -0.336 0.101 -2.849; H -0.447 -1.653 -2.412; C -1.807 -0.400 -1.340; H -2.397 -1.241 -0.996; C -2.067 0.847 -0.777; H -1.820 1.763 -1.290; H -2.859 0.925 -0.044; C 1.268 0.222 1.877; H 2.351 0.219 1.796; H 0.896 -0.517 2.579; C 0.579 1.472 1.805; H 1.156 2.401 1.731; C -0.779 1.396 1.603; H -1.156 -0.368 1.532; H -1.295 2.326 1.368; C 2.041 -0.141 -1.146; H 2.875 -0.617 -0.647; H 1.830 -0.512 -2.138; C 1.763 1.190 -0.791; H 2.346 1.632 0.004; C 0.612 1.848 -1.239; H 0.261 1.741 -2.255; H 0.368 2.796 -0.776; C 0.918 -2.228 0.285; H 1.416 -2.673 -0.566; H 1.511 -2.103 1.177; C -0.456 -2.197 0.302; H -1.002 -2.683 -0.495; C -1.205 -1.589 1.415; H -0.833 -1.857 2.406; H -2.277 -1.763 1.342"}}, "forward_rate_at_300_°C": {"log10_per_s_in_100_Pa_of_N2": {"ωB97M-V": -7.3, "PBE0-D3(BJ)": -6.6, "r²SCAN-D4": -6.3, "ωB97M(2)": -7.7, "CCSD(T)": -7.5}, "in_ωB97M-V": {"at_high_pressure": {"log10_per_s": -7.3, "Arrhenius_energy_kJ_per_mol": 234, "log10_of_the_prefactor_per_s": 14.0}, "log10_of_the_share_of_10_Pa_of_this_reactant_that_this_step_alone_would_split_at_equilibrium": 0.0}}}, {"reaction": "Mo(CH2CHCH2)4 → MoH(CH2CHCH2)3 + CH2CCH2", "how": "an elimination", "products_less_the_molecule": {"enthalpy_at_298_K_kJ_per_mol": {"ωB97M-V": 195.1, "PBE0-D3(BJ)": 199.4, "r²SCAN-D4": 192.7, "ωB97M(2)": 228.0, "CCSD(T)": 219.4}, "agreement": "They agree on its sign, and span 35 kJ/mol, or 18% of ωB97M-V's.", "the_same_in_plane_waves": {"rev-vdW-DF2": 190.6, "r²SCAN+rVV10": 200.0, "optB88-vdW": 191.4, "RPBE": 113.4}, "spin–orbit_shift_within_those_kJ_per_mol (self-consistent two-component PBE0's)": -0.1, "PBE0-D3(BJ)_entropy_at_298_K_and_1_bar_J_per_mol_K": 217}, "saddle": "In 24 tries the learned potential found no saddle that joins these, which doesn't show that there is none. It has no rate."}], "these_channels_together": {"conditions": "10 Pa of the vapour in 100 Pa of N2. In ωB97M-V at 300 °C the fastest is Mo(CH2CHCH2)4 → Mo(CH2CHCH2)3 + CH2CHCH2, which has only a ceiling. It's for single molecules, with no oligomer counted.", "fastest_of_them_at_300_°C": "the same in every method", "log10_of_the_ceiling_on_the_forward_rate_per_s": {"100 °C": {"ωB97M-V": -5.2, "PBE0-D3(BJ)": -3.6, "r²SCAN-D4": -1.9, "ωB97M(2)": -11.4, "CCSD(T)": -9.7}, "200 °C": {"ωB97M-V": 0.5, "PBE0-D3(BJ)": 1.8, "r²SCAN-D4": 3.1, "ωB97M(2)": -4.4, "CCSD(T)": -3.0}, "300 °C": {"ωB97M-V": 4.2, "PBE0-D3(BJ)": 5.1, "r²SCAN-D4": 5.7, "ωB97M(2)": 0.2, "CCSD(T)": 1.3}, "400 °C": {"ωB97M-V": 6.1, "PBE0-D3(BJ)": 6.3, "r²SCAN-D4": 6.5, "ωB97M(2)": 3.4, "CCSD(T)": 4.3}}, "spread_across_methods_in_powers_of_ten": {"100 °C": 9.5, "200 °C": 7.5, "300 °C": 5.5, "400 °C": 3.1}, "°C_at_which_the_ceiling_on_the_forward_rate_reaches_0.01_per_s": {"ωB97M-V": 150, "PBE0-D3(BJ)": 125, "r²SCAN-D4": 100, "ωB97M(2)": 245, "CCSD(T)": 220}, "°C_at_which_Mo(CH2CHCH2)4 → Mo(CH2CHCH2)3 + CH2CHCH2_alone_would_split_1%_of_10_Pa_of_its_reactant_at_equilibrium": {"ωB97M-V": 230, "PBE0-D3(BJ)": 200, "r²SCAN-D4": 170, "ωB97M(2)": 345, "CCSD(T)": 315}}, "species": [{"species": "Mo(CH2CHCH2)4", "spin_in_ωB97M-V": "singlet", "spins_relaxed_in_DFT": ["singlet", "triplet"], "in_PBE0-D3(BJ)": {"ligands": [{"ligand": "CH2CHCH2", "count": 4, "distances_Å": {"Mo–C": [2.292, 2.308, 2.356]}, "summed_bond_order": 1.3, "intrinsic_charge_e": -0.23}], "centre's_charge_e": {"intrinsic": 0.91, "Bader": 1.39}, "dipole_moment_D": 0.0, "highest_filled_level_eV": -5.71, "orbital_gap_eV": 5.5, "zero_point_energy_kJ_per_mol": 758.0, "entropy_at_298_K_J_per_mol_K": 459, "atoms_Å": "Mo 0.000 0.000 0.000; C -0.612 -0.602 -2.142; H -0.301 0.164 -2.839; H -0.360 -1.609 -2.461; C -1.779 -0.455 -1.372; H -2.332 -1.339 -1.082; C -2.118 0.733 -0.726; H -1.922 1.698 -1.166; H -2.944 0.705 -0.027; C 1.230 0.150 1.947; H 2.310 0.185 1.843; H 0.886 -0.590 2.656; C 0.538 1.360 1.765; H 1.090 2.244 1.474; C -0.851 1.433 1.668; H -1.499 0.798 2.252; H -1.284 2.379 1.367; C 2.071 0.005 -1.127; H 2.928 -0.440 -0.638; H 1.838 -0.398 -2.101; C 1.723 1.306 -0.765; H 2.305 1.759 0.027; C 0.526 1.920 -1.170; H 0.171 1.836 -2.188; H 0.278 2.866 -0.698; C 0.898 -2.171 0.186; H 1.299 -2.644 -0.701; H 1.584 -2.097 1.016; C -0.483 -2.211 0.372; H -1.064 -2.665 -0.420; C -1.145 -1.469 1.366; H -0.755 -1.409 2.372; H -2.229 -1.443 1.315"}}, {"species": "Mo(CH2CHCH2)3", "spin_in_ωB97M-V": "doublet", "spins_relaxed_in_DFT": ["doublet", "quartet"], "in_PBE0-D3(BJ)": {"ligands": [{"ligand": "CH2CHCH2", "count": 1, "distances_Å": {"Mo–C": [2.269, 2.27, 2.318]}, "summed_bond_order": 1.15, "intrinsic_charge_e": -0.33}, {"ligand": "CH2CHCH2", "count": 1, "distances_Å": {"Mo–C": [2.187, 2.202, 2.203]}, "summed_bond_order": 1.7, "intrinsic_charge_e": -0.31}, {"ligand": "CH2CHCH2", "count": 1, "distances_Å": {"Mo–C": [2.222, 2.223, 2.239]}, "summed_bond_order": 1.44, "intrinsic_charge_e": -0.39}], "centre's_charge_e": {"intrinsic": 1.02, "Bader": 1.42}, "atoms_Å": "Mo 0.000 0.000 0.000; C 0.311 1.383 -1.773; H 0.590 1.077 -2.770; H -0.685 1.826 -1.689; C 1.280 1.746 -0.828; H 2.321 1.519 -1.046; C 0.926 2.010 0.502; H 1.679 2.188 1.256; H -0.041 2.482 0.697; C 0.994 -1.606 -1.134; H 0.428 -2.242 -1.802; H 1.864 -1.137 -1.590; C 1.020 -1.918 0.248; H 0.452 -2.753 0.633; C 1.613 -0.982 1.132; H 1.521 -1.141 2.200; H 2.525 -0.470 0.833; C -1.378 -0.189 1.734; H -1.050 -0.465 2.728; H -1.908 0.764 1.687; C -1.715 -1.196 0.801; H -1.565 -2.238 1.048; C -1.998 -0.816 -0.531; H -2.561 0.104 -0.701; H -2.151 -1.575 -1.286"}}, {"species": "CH2CHCH2", "spin_in_ωB97M-V": "doublet", "in_PBE0-D3(BJ)": {"bond_lengths_Å": {"C–H": [1.08, 1.09], "C–C": [1.38]}, "atoms_Å": "C 0.000 0.000 0.000; H -0.491 -0.915 0.302; H 0.839 0.341 0.595; C -0.421 0.713 -1.101; H -1.267 0.323 -1.661; C 0.154 1.884 -1.545; H -0.220 2.401 -2.418; H 1.000 2.319 -1.027"}}, {"species": "Mo(CH2CHCH2)2", "spin_in_ωB97M-V": "triplet", "spins_relaxed_in_DFT": ["singlet", "triplet", "quintet"], "other_low_spins'_electronic_energies_over_it_kJ_per_mol": {"quintet": {"ωB97M-V": 9.6, "PBE0-D3(BJ)": 18.7, "r²SCAN-D4": 24.3, "ωB97M(2)": 24.1}, "singlet": {"ωB97M-V": 22.7, "PBE0-D3(BJ)": 33.9, "r²SCAN-D4": 34.4, "ωB97M(2)": 11.5}}, "in_PBE0-D3(BJ)": {"ligands": [{"ligand": "CH2CHCH2", "count": 2, "distances_Å": {"Mo–C": [2.183, 2.216, 2.221]}, "summed_bond_order": 1.66, "intrinsic_charge_e": -0.36}], "centre's_charge_e": {"intrinsic": 0.72, "Bader": 1.06}, "atoms_Å": "Mo 0.000 0.000 0.000; C 0.728 -1.984 -0.685; H 1.691 -2.331 -0.331; H 0.612 -2.017 -1.765; C -0.404 -2.140 0.150; H -0.280 -2.515 1.162; C -1.613 -1.503 -0.224; H -2.439 -1.502 0.481; H -1.920 -1.495 -1.268; C 1.751 0.723 -1.159; H 2.645 0.361 -0.658; H 1.754 0.579 -2.233; C 1.036 1.819 -0.620; H 0.428 2.440 -1.272; C 0.860 1.886 0.785; H 0.196 2.643 1.189; H 1.681 1.615 1.446"}}, {"species": "CH2CHCH2CH2CHCH2", "spin_in_ωB97M-V": "singlet", "in_PBE0-D3(BJ)": {"bond_lengths_Å": {"C–H": [1.08, 1.09, 1.1], "C–C": [1.32, 1.49, 1.53]}, "atoms_Å": "C 0.000 0.000 0.000; H -0.006 -0.811 -0.721; H -0.392 0.954 -0.330; C 0.463 -0.175 1.229; H 0.452 0.666 1.921; C 1.029 -1.448 1.760; H 0.948 -2.232 1.002; H 0.444 -1.781 2.624; C 2.490 -1.299 2.198; H 3.076 -0.966 1.334; H 2.571 -0.514 2.956; C 3.056 -2.572 2.728; H 3.068 -3.412 2.037; C 3.519 -2.747 3.958; H 3.523 -1.936 4.679; H 3.912 -3.701 4.287"}}, {"species": "Mo(CH2CHCH2)2(CH2CHCH)", "spin_in_ωB97M-V": "singlet", "spins_relaxed_in_DFT": ["singlet", "triplet"], "in_PBE0-D3(BJ)": {"ligands": [{"ligand": "CH2CHCH2", "count": 1, "distances_Å": {"Mo–C": [2.188, 2.224, 2.261]}, "summed_bond_order": 1.61, "intrinsic_charge_e": -0.3}, {"ligand": "CH2CHCH2", "count": 1, "distances_Å": {"Mo–C": [2.219, 2.269, 2.283]}, "summed_bond_order": 1.38, "intrinsic_charge_e": -0.31}, {"ligand": "CH2CHCH", "count": 1, "distances_Å": {"Mo–C": [1.899, 2.439]}, "summed_bond_order": 1.89, "intrinsic_charge_e": -0.38}], "centre's_charge_e": {"intrinsic": 0.99, "Bader": 1.45}, "atoms_Å": "Mo 0.000 0.000 0.000; C -0.795 1.972 -0.653; H -1.239 1.743 -1.621; H -1.394 2.627 -0.039; C 0.622 2.023 -0.555; H 1.063 2.546 0.287; C 1.423 1.154 -1.325; H 1.171 0.960 -2.360; H 2.482 1.097 -1.106; C -2.049 -0.893 -0.467; H -2.697 -1.199 0.343; H -2.497 -0.206 -1.177; C -1.026 -1.763 -0.873; H -0.818 -2.624 -0.242; C -0.036 -1.376 -1.804; H -0.315 -0.731 -2.633; H 0.791 -2.041 -2.012; C 0.779 -0.547 1.643; H 1.691 -1.109 1.812; C 0.304 0.648 2.219; H 0.961 1.455 2.541; C -1.054 0.843 2.031; H -1.491 1.832 2.105; H -1.732 0.010 2.133"}}, {"species": "CH3CHCH2", "spin_in_ωB97M-V": "singlet", "in_PBE0-D3(BJ)": {"bond_lengths_Å": {"C–H": [1.08, 1.09], "C–C": [1.32, 1.49]}, "atoms_Å": "C 0.000 0.000 0.000; H 0.525 0.502 0.806; H -0.525 0.626 -0.711; C 0.003 -1.321 -0.107; H -0.538 -1.779 -0.932; C 0.697 -2.253 0.824; H 1.432 -2.864 0.292; H 1.212 -1.713 1.619; H -0.012 -2.948 1.284"}}, {"species": "MoH(CH2CHCH2)3", "spin_in_ωB97M-V": "singlet", "spins_relaxed_in_DFT": ["singlet", "triplet"], "in_PBE0-D3(BJ)": {"ligands": [{"ligand": "CH2CHCH2", "count": 1, "distances_Å": {"Mo–C": [2.244, 2.28, 2.286]}, "summed_bond_order": 1.23, "intrinsic_charge_e": -0.28}, {"ligand": "CH2CHCH2", "count": 1, "distances_Å": {"Mo–C": [2.224, 2.235, 2.29]}, "summed_bond_order": 1.58, "intrinsic_charge_e": -0.23}, {"ligand": "CH2CHCH2", "count": 1, "distances_Å": {"Mo–C": [2.195, 2.256, 2.307]}, "summed_bond_order": 1.35, "intrinsic_charge_e": -0.26}, {"ligand": "H", "count": 1, "distances_Å": {"Mo–H": [1.686]}, "summed_bond_order": 0.61, "intrinsic_charge_e": -0.06}], "centre's_charge_e": {"intrinsic": 0.82, "Bader": 1.35}, "atoms_Å": "Mo 0.000 0.000 0.000; C -1.373 -0.094 1.772; H -1.947 -0.981 1.501; H -1.974 0.745 2.097; C -0.070 -0.271 2.269; H 0.389 0.492 2.886; C 0.708 -1.303 1.732; H 1.751 -1.397 2.004; H 0.228 -2.243 1.460; C 1.982 1.089 -0.359; H 1.945 1.390 -1.400; H 2.912 0.629 -0.048; C 1.213 1.767 0.593; H 1.527 1.797 1.629; C -0.060 2.226 0.195; H -0.714 2.637 0.956; H -0.184 2.670 -0.787; C -1.757 0.330 -1.274; H -2.289 -0.625 -1.239; H -2.397 1.194 -1.156; C -0.624 0.397 -2.131; H -0.290 1.331 -2.567; C 0.181 -0.739 -2.178; H 1.118 -0.733 -2.718; H -0.279 -1.722 -2.082; H 1.298 -0.985 -0.431"}}, {"species": "CH2CCH2", "spin_in_ωB97M-V": "singlet", "in_PBE0-D3(BJ)": {"bond_lengths_Å": {"C–H": [1.08], "C–C": [1.3]}, "atoms_Å": "C 0.000 0.000 0.000; H -0.101 0.753 0.773; H -0.840 -0.154 -0.668; C 1.090 -0.696 -0.121; C 2.181 -1.391 -0.241; H 2.994 -1.053 -0.872; H 2.307 -2.331 0.285"}}], "relaxed_again_in_plane_waves": {"method": "From the same search, relaxed in rev-vdW-DF2 with the spin held, and with vibrations by finite differences. Its entropy is harmonic, at 1 bar, with softer modes raised to 50 cm⁻¹.", "species": [{"species": "Mo(CH2CHCH2)4", "in_rev-vdW-DF2": {"spin": "singlet", "entropy_at_298_K_J_per_mol_K": 462, "wavenumbers_cm⁻¹_(imaginary_as_negative)": "146 162 170 211 215 222 228 254 265 294 300 302 312 341 347 358 363 387 406 416 445 535 561 562 570 745 750 752 759 763 764 777 777 869 876 877 878 889 903 916 919 921 921 922 935 968 972 987 1006 1010 1010 1010 1011 1195 1200 1206 1209 1229 1231 1251 1256 1393 1394 1403 1407 1461 1463 1472 1477 1502 1505 1508 1511 3019 3020 3021 3022 3051 3052 3053 3054 3059 3060 3070 3070 3093 3094 3103 3104 3140 3141 3142 3142"}}]}, "notes_on_the_results": {"doubts": ["ωB97M-V's energy of Mo(CH2CHCH2)4 → Mo(CH2CHCH2)3 + CH2CHCH2 is 32 kJ/mol below CCSD(T)'s 255 (both electronic), so the main value is unsure.", "The energy of Mo(CH2CHCH2)4 → Mo(CH2CHCH2)3 + CH2CHCH2 by ωB97M(2) lies 44 kJ/mol outside the other functionals' 199 to 223 (all electronic). Either side may be wrong.", "ωB97M-V's energy of Mo(CH2CHCH2)4 → Mo(CH2CHCH2)2 + CH2CHCH2CH2CHCH2 is 38 kJ/mol below CCSD(T)'s 266 (both electronic), so the main value is unsure.", "The energy of Mo(CH2CHCH2)4 → Mo(CH2CHCH2)2 + CH2CHCH2CH2CHCH2 by ωB97M(2) lies 56 kJ/mol outside the other functionals' 215 to 229 (all electronic). Either side may be wrong.", "The DFT code warned of CH2CHCH2 in CCSD(T) (reference not lowest), so that method's value is less sure.", "In ωB97M-V the quintet of Mo(CH2CHCH2)2 is only 10 kJ/mol higher, which is too little to be sure of its spin."]}, "run_times": ["search over shapes, conformers and spins, with the learned potential OrbMol-v2, 3 runs (25 to 33 atoms): 260 to 361 s each on 16 vCPUs (AMD EPYC, Intel Xeon).", "rev-vdW-DF2 relaxations and vibrations in plane waves, in the DFT code (33 atoms): 1,697 s on 16 vCPUs (AMD EPYC).", "single points in four functionals in plane waves, in the DFT code, 6 runs (25 to 33 atoms): 79 to 145 s each on 16 vCPUs (AMD EPYC).", "PBE0-D3(BJ) relaxations and vibrations, in the DFT code, 3 runs (25 to 33 atoms): 343 to 656 s each on 16 vCPUs (AMD EPYC).", "single points in four functionals, with PBE0's charges and bond orders, in the DFT code, 5 runs (25 to 33 atoms): 306 to 440 s each on 16 vCPUs (AMD EPYC).", "survey of the ways to fall apart, with the learned potential OrbMol-v2 (33 atoms): 88 s on 16 vCPUs (AMD EPYC).", "PBE0 single points without and with spin–orbit coupling, in the DFT code, 3 runs (33 atoms): 37 to 61 s each on 16 vCPUs (AMD EPYC).", "CCSD(T) in a triple-zeta basis, and MP2 in a quadruple-zeta one, in the DFT code, 2 runs (25 to 33 atoms): 96 to 136 s each on one H200.", "PBE0 single points without and with spin–orbit coupling, in the DFT code, 3 runs (24 to 26 atoms): 40 to 172 s each on 8 vCPUs (AMD EPYC).", "search over shapes, conformers and spins, with the learned potential OrbMol-v2, 6 runs (7 to 24 atoms): 20 to 417 s each on 4 vCPUs (AMD EPYC, Intel Xeon).", "PBE0-D3(BJ) relaxations and vibrations, in the DFT code, 4 runs (7 to 16 atoms): 11 to 49 s each on 4 vCPUs (AMD EPYC).", "single points in four functionals, with PBE0's charges and bond orders, in the DFT code, 4 runs (7 to 16 atoms): 17 to 50 s each on 4 vCPUs (AMD EPYC).", "PBE0 single points without and with spin–orbit coupling, in the DFT code, 5 runs (7 to 17 atoms): 3 to 175 s each on 4 vCPUs (AMD EPYC).", "CCSD(T) in a triple-zeta basis, and MP2 in a quadruple-zeta one, in the DFT code, 3 runs (8 to 9 atoms): 7 to 22 s each on 8 vCPUs (AMD EPYC).", "single points in four functionals in plane waves, in the DFT code, 6 runs (7 to 24 atoms): 64 to 278 s each on 8 vCPUs (AMD EPYC).", "search for a saddle point, with the learned potential OrbMol-v2, 4 runs (33 atoms): 705 to 2,540 s each on 16 vCPUs (AMD EPYC).", "PBE0-D3(BJ) relaxations and vibrations, in the DFT code, 2 runs (17 to 24 atoms): 532 to 1,466 s each on 8 vCPUs (AMD EPYC).", "single points in four functionals, with PBE0's charges and bond orders, in the DFT code, 4 runs (17 to 24 atoms): 103 to 766 s each on 8 vCPUs (AMD EPYC).", "CCSD(T) in a triple-zeta basis, and MP2 in a quadruple-zeta one, in the DFT code, in which at least one calculation stopped for want of memory (17 atoms): 397 s on 16 vCPUs (AMD EPYC).", "CCSD(T) in a triple-zeta basis, and MP2 in a quadruple-zeta one, in the DFT code (17 atoms): 1,015 s on 32 vCPUs (AMD EPYC).", "CCSD(T) in a triple-zeta basis, and MP2 in a quadruple-zeta one, in the DFT code (16 atoms): 54 s on 16 vCPUs (AMD EPYC).", "PBE0-D3(BJ) saddle search and vibrations, in the DFT code, 2 runs (33 atoms): 330 to 332 s each on 16 vCPUs (AMD EPYC).", "CCSD(T) in a triple-zeta basis, and MP2 in a quadruple-zeta one, in the DFT code, 4 runs (24 to 33 atoms): 36 to 116 s each on one H100.", "CCSD(T) in a triple-zeta basis, and MP2 in a quadruple-zeta one, in the DFT code (7 atoms): 6 s on 4 vCPUs (AMD EPYC)."]}